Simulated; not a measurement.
{"material": "amorphous Pr₀.₉Sc₀.₁O₁.₅ on GaN", "family": "amorphous insulators on GaN and silicon carbide", "design": {"channel": "GaN", "host": "Pr", "guest": "Sc", "share": 0.1, "nitrogen": 0}, "what": "one periodic stack of amorphous Pr₀.₉Sc₀.₁O₁.₅ and GaN(0001), with two interfaces", "formula": "Ga120Pr36Sc4H18N120O69", "method": "Quenched from the melt with the learned potential PET-MAD, and partly relaxed in r²SCAN (our DFT code) with the channel's inner planes held. The barriers use this stack's line-up, HSE06 edges for the channel, and dielectric-dependent PBE0 edges for the vibrating glass. The channel is two mirrored halves, whose backs are capped with hydrogen and face each other across a gap.", "check_against_measurements": {"summary": "Barriers for holes were compared with 18 photoemission values from three groups, mostly of simple oxides on GaN. A change of insulator within one group's values was 0.63 eV off, against 1.03 eV for predicting no change, but among the metal oxides alone it was hardly better than predicting no change. Barriers for electrons failed the same check (1.6 eV off, no better than no change), and oxynitrides, the interface's own dipole and the other properties are unchecked.", "properties": {"barrier for holes": {"bar": "missed, with an error in a change of 0.63 eV, where 0.5 was allowed and predicting no change gives 1.03", "least_change_taken_as_resolved": "0.65 eV"}}, "failed": {"barrier for electrons": "an error in a change of 1.63 eV, against a bar of 0.50 and 1.60 for predicting no change"}}, "known_limit": "Against 12 measured cases on GaN and SiC, ten of this method's conduction edges were within about 0.8 eV, as often high as low. MgO's was about 3 eV too low, and that of an oxide of Al and Ti 1.5 eV too high. So a change in the barrier for electrons between insulators was no better than predicting none. Where our DFT code holds a lanthanide's 4f shell in the core, it uses pslibrary's PAW files with an added f projector. That projector was set by agreement with VASP, so a repeat in VASP isn't wholly independent.", "caveats": ["The learned potential treated Pr as La. DFT has Pr with its 4f shell in the core, so the edges leave out any 4f levels.", "By our own rule, a cell is partly crystallised if its cations' strongest Bragg peak is over half a perfect crystal's. Glassy ones have 0.15 to 0.4 of it, and some lie between.", "The hybrid's gaps of these glasses can miss those of real films by about 2 eV either way. Silica's is 9.9 eV against a measured 8.9 (Afanas'ev and Stesmans, 2000), and MgO's barriers on GaN are 2.3 eV for holes and 0.1 for electrons, against a measured 1.2 and 2.8 (Supardan and colleagues, 2019)."], "quench_ps": 13.8, "partly_crystallised": false, "strongest_bragg_peak_of_the_cations": 0.435, "barriers_ev": {"electrons": 1.373, "holes": 0.432}, "r2scan_gap_at_one_k_point_ev": 1.901, "largest_force_left_ev_angstrom": 0.209, "structure_from_learned_potential": {"lattice_angstrom": [[9.567, 5.524, 0.0], [-9.567, 5.524, 0.0], [0.0, 0.0, 49.345]], "sites_fractional": [["Ga", 0.0049, 0.5022, 0.5695], ["Ga", 0.1729, 0.8349, 0.5716], ["Ga", 0.0018, 0.9968, 0.5687], ["Ga", 0.179, 0.3292, 0.5692], ["Ga", 0.3337, 0.6642, 0.5715], ["Ga", 0.3351, 0.1665, 0.5582], ["Ga", 0.4994, 0.501, 0.5577], ["Ga", 0.6643, 0.8331, 0.5703], ["Ga", 0.5126, 0.0072, 0.5674], ["Ga", 0.6652, 0.3376, 0.5705], ["Ga", 0.8357, 0.6651, 0.5686], ["Ga", 0.8407, 0.1725, 0.571], ["N", 0.172, 0.6705, 0.5566], ["N", 0.3387, 0.0003, 0.5557], ["N", 0.1659, 0.162, 0.5535], ["N", 0.3328, 0.5012, 0.5544], ["N", 0.4993, 0.8315, 0.5561], ["N", 0.5015, 0.3344, 0.5531], ["N", 0.6693, 0.6684, 0.5552], ["N", 0.8335, 0.9995, 0.5572], ["N", 0.677, 0.1776, 0.5556], ["N", 0.8344, 0.4984, 0.5561], ["N", 0.0043, 0.8312, 0.5563], ["N", 0.0113, 0.3354, 0.557], ["Ga", 0.1672, 0.6671, 0.5169], ["Ga", 0.3333, 0.9957, 0.5151], ["Ga", 0.1634, 0.1662, 0.5142], ["Ga", 0.3295, 0.5006, 0.5147], ["Ga", 0.4996, 0.8319, 0.5166], ["Ga", 0.5029, 0.3333, 0.5131], ["Ga", 0.6709, 0.671, 0.5149], ["Ga", 0.8329, 0.0006, 0.5169], ["Ga", 0.6692, 0.1688, 0.5163], ["Ga", 0.834, 0.4995, 0.5165], ["Ga", 0.0015, 0.8332, 0.5166], ["Ga", 0.0005, 0.3335, 0.517], ["N", 0.0, 0.5, 0.503], ["N", 0.1667, 0.8333, 0.503], ["N", 0.0, 0.0, 0.503], ["N", 0.1667, 0.3333, 0.503], ["N", 0.3333, 0.6667, 0.503], ["N", 0.3333, 0.1667, 0.503], ["N", 0.5, 0.5, 0.503], ["N", 0.6667, 0.8333, 0.503], ["N", 0.5, 0.0, 0.503], ["N", 0.6667, 0.3333, 0.503], ["N", 0.8333, 0.6667, 0.503], ["N", 0.8333, 0.1667, 0.503], ["Ga", 0.0, 0.5, 0.4633], ["Ga", 0.1667, 0.8333, 0.4633], ["Ga", 0.0, 0.0, 0.4633], ["Ga", 0.1667, 0.3333, 0.4633], ["Ga", 0.3333, 0.6667, 0.4633], ["Ga", 0.3333, 0.1667, 0.4633], ["Ga", 0.5, 0.5, 0.4633], ["Ga", 0.6667, 0.8333, 0.4633], ["Ga", 0.5, 0.0, 0.4633], ["Ga", 0.6667, 0.3333, 0.4633], ["Ga", 0.8333, 0.6667, 0.4633], ["Ga", 0.8333, 0.1667, 0.4633], ["N", 0.1667, 0.6667, 0.4504], ["N", 0.3333, 1.0, 0.4504], ["N", 0.1667, 0.1667, 0.4504], ["N", 0.3333, 0.5, 0.4504], ["N", 0.5, 0.8333, 0.4504], ["N", 0.5, 0.3333, 0.4504], ["N", 0.6667, 0.6667, 0.4504], ["N", 0.8333, 1.0, 0.4504], ["N", 0.6667, 0.1667, 0.4504], ["N", 0.8333, 0.5, 0.4504], ["N", 0.0, 0.8333, 0.4504], ["N", 1.0, 0.3333, 0.4504], ["Ga", 0.1667, 0.6667, 0.4107], ["Ga", 0.3333, 1.0, 0.4107], ["Ga", 0.1667, 0.1667, 0.4107], ["Ga", 0.3333, 0.5, 0.4107], ["Ga", 0.5, 0.8333, 0.4107], ["Ga", 0.5, 0.3333, 0.4107], ["Ga", 0.6667, 0.6667, 0.4107], ["Ga", 0.8333, 1.0, 0.4107], ["Ga", 0.6667, 0.1667, 0.4107], ["Ga", 0.8333, 0.5, 0.4107], ["Ga", 0.0, 0.8333, 0.4107], ["Ga", 1.0, 0.3333, 0.4107], ["N", 0.0, 0.5, 0.3977], ["N", 0.1667, 0.8333, 0.3977], ["N", 0.0, 0.0, 0.3977], ["N", 0.1667, 0.3333, 0.3977], ["N", 0.3333, 0.6667, 0.3977], ["N", 0.3333, 0.1667, 0.3977], ["N", 0.5, 0.5, 0.3977], ["N", 0.6667, 0.8333, 0.3977], ["N", 0.5, 0.0, 0.3977], ["N", 0.6667, 0.3333, 0.3977], ["N", 0.8333, 0.6667, 0.3977], ["N", 0.8333, 0.1667, 0.3977], ["Ga", 0.0, 0.5, 0.3581], ["Ga", 0.1667, 0.8333, 0.3581], ["Ga", 0.0, 0.0, 0.3581], ["Ga", 0.1667, 0.3333, 0.3581], ["Ga", 0.3333, 0.6667, 0.3581], ["Ga", 0.3333, 0.1667, 0.3581], ["Ga", 0.5, 0.5, 0.3581], ["Ga", 0.6667, 0.8333, 0.3581], ["Ga", 0.5, 0.0, 0.3581], ["Ga", 0.6667, 0.3333, 0.3581], ["Ga", 0.8333, 0.6667, 0.3581], ["Ga", 0.8333, 0.1667, 0.3581], ["N", 0.1667, 0.6667, 0.3451], ["N", 0.3333, 1.0, 0.3451], ["N", 0.1667, 0.1667, 0.3451], ["N", 0.3333, 0.5, 0.3451], ["N", 0.5, 0.8333, 0.3451], ["N", 0.5, 0.3333, 0.3451], ["N", 0.6667, 0.6667, 0.3451], ["N", 0.8333, 1.0, 0.3451], ["N", 0.6667, 0.1667, 0.3451], ["N", 0.8333, 0.5, 0.3451], ["N", 0.0, 0.8333, 0.3451], ["N", 1.0, 0.3333, 0.3451], ["H", 0.3333, 1.0, 0.3244], ["H", 0.1667, 0.1667, 0.3244], ["H", 0.3333, 0.5, 0.3244], ["H", 0.5, 0.8333, 0.3244], ["H", 0.6667, 0.6667, 0.3244], ["H", 0.6667, 0.1667, 0.3244], ["H", 0.8333, 0.5, 0.3244], ["H", 0.0, 0.8333, 0.3244], ["H", 1.0, 0.3333, 0.3244], ["Ga", 0.0046, 0.4979, 0.0001], ["Ga", 0.1581, 0.824, 0.9987], ["Ga", 0.0, 0.9959, 0.0003], ["Ga", 0.1642, 0.3282, 0.9995], ["Ga", 0.3367, 0.6646, 0.9997], ["Ga", 0.3323, 0.1679, 0.9992], ["Ga", 0.5043, 0.5001, 0.0141], ["Ga", 0.6639, 0.8288, 0.9974], ["Ga", 0.4945, 0.9909, 0.9996], ["Ga", 0.669, 0.3283, 0.9982], ["Ga", 0.8281, 0.6572, 0.9997], ["Ga", 0.8405, 0.1638, 0.9994], ["N", 0.1704, 0.6649, 0.0128], ["N", 0.3288, 0.9977, 0.0116], ["N", 0.1665, 0.165, 0.0131], ["N", 0.3321, 0.4946, 0.014], ["N", 0.5007, 0.8289, 0.013], ["N", 0.5036, 0.33, 0.0134], ["N", 0.6699, 0.6691, 0.0144], ["N", 0.8306, 0.9934, 0.0124], ["N", 0.6669, 0.1605, 0.0114], ["N", 0.8343, 0.494, 0.0125], ["N", 0.9936, 0.8255, 0.013], ["N", 0.0025, 0.3315, 0.0133], ["Ga", 0.167, 0.667, 0.0524], ["Ga", 0.3323, 0.9988, 0.0518], ["Ga", 0.1665, 0.1664, 0.0525], ["Ga", 0.3283, 0.4995, 0.0541], ["Ga", 0.5007, 0.833, 0.0523], ["Ga", 0.5005, 0.3275, 0.054], ["Ga", 0.6726, 0.673, 0.0542], ["Ga", 0.833, 0.9994, 0.0521], ["Ga", 0.6671, 0.1653, 0.0517], ["Ga", 0.8336, 0.4991, 0.0522], ["Ga", 0.9999, 0.8327, 0.0523], ["Ga", 0.9997, 0.3329, 0.0527], ["N", 0.0, 0.5, 0.0656], ["N", 0.1667, 0.8333, 0.0656], ["N", 0.0, 0.0, 0.0656], ["N", 0.1667, 0.3333, 0.0656], ["N", 0.3333, 0.6667, 0.0656], ["N", 0.3333, 0.1667, 0.0656], ["N", 0.5, 0.5, 0.0656], ["N", 0.6667, 0.8333, 0.0656], ["N", 0.5, 0.0, 0.0656], ["N", 0.6667, 0.3333, 0.0656], ["N", 0.8333, 0.6667, 0.0656], ["N", 0.8333, 0.1667, 0.0656], ["Ga", 0.0, 0.5, 0.1053], ["Ga", 0.1667, 0.8333, 0.1053], ["Ga", 0.0, 0.0, 0.1053], ["Ga", 0.1667, 0.3333, 0.1053], ["Ga", 0.3333, 0.6667, 0.1053], ["Ga", 0.3333, 0.1667, 0.1053], ["Ga", 0.5, 0.5, 0.1053], ["Ga", 0.6667, 0.8333, 0.1053], ["Ga", 0.5, 0.0, 0.1053], ["Ga", 0.6667, 0.3333, 0.1053], ["Ga", 0.8333, 0.6667, 0.1053], ["Ga", 0.8333, 0.1667, 0.1053], ["N", 0.1667, 0.6667, 0.1182], ["N", 0.3333, 1.0, 0.1182], ["N", 0.1667, 0.1667, 0.1182], ["N", 0.3333, 0.5, 0.1182], ["N", 0.5, 0.8333, 0.1182], ["N", 0.5, 0.3333, 0.1182], ["N", 0.6667, 0.6667, 0.1182], ["N", 0.8333, 1.0, 0.1182], ["N", 0.6667, 0.1667, 0.1182], ["N", 0.8333, 0.5, 0.1182], ["N", 0.0, 0.8333, 0.1182], ["N", 1.0, 0.3333, 0.1182], ["Ga", 0.1667, 0.6667, 0.1579], ["Ga", 0.3333, 1.0, 0.1579], ["Ga", 0.1667, 0.1667, 0.1579], ["Ga", 0.3333, 0.5, 0.1579], ["Ga", 0.5, 0.8333, 0.1579], ["Ga", 0.5, 0.3333, 0.1579], ["Ga", 0.6667, 0.6667, 0.1579], ["Ga", 0.8333, 1.0, 0.1579], ["Ga", 0.6667, 0.1667, 0.1579], ["Ga", 0.8333, 0.5, 0.1579], ["Ga", 0.0, 0.8333, 0.1579], ["Ga", 1.0, 0.3333, 0.1579], ["N", 0.0, 0.5, 0.1709], ["N", 0.1667, 0.8333, 0.1709], ["N", 0.0, 0.0, 0.1709], ["N", 0.1667, 0.3333, 0.1709], ["N", 0.3333, 0.6667, 0.1709], ["N", 0.3333, 0.1667, 0.1709], ["N", 0.5, 0.5, 0.1709], ["N", 0.6667, 0.8333, 0.1709], ["N", 0.5, 0.0, 0.1709], ["N", 0.6667, 0.3333, 0.1709], ["N", 0.8333, 0.6667, 0.1709], ["N", 0.8333, 0.1667, 0.1709], ["Ga", 0.0, 0.5, 0.2105], ["Ga", 0.1667, 0.8333, 0.2105], ["Ga", 0.0, 0.0, 0.2105], ["Ga", 0.1667, 0.3333, 0.2105], ["Ga", 0.3333, 0.6667, 0.2105], ["Ga", 0.3333, 0.1667, 0.2105], ["Ga", 0.5, 0.5, 0.2105], ["Ga", 0.6667, 0.8333, 0.2105], ["Ga", 0.5, 0.0, 0.2105], ["Ga", 0.6667, 0.3333, 0.2105], ["Ga", 0.8333, 0.6667, 0.2105], ["Ga", 0.8333, 0.1667, 0.2105], ["N", 0.1667, 0.6667, 0.2235], ["N", 0.3333, 1.0, 0.2235], ["N", 0.1667, 0.1667, 0.2235], ["N", 0.3333, 0.5, 0.2235], ["N", 0.5, 0.8333, 0.2235], ["N", 0.5, 0.3333, 0.2235], ["N", 0.6667, 0.6667, 0.2235], ["N", 0.8333, 1.0, 0.2235], ["N", 0.6667, 0.1667, 0.2235], ["N", 0.8333, 0.5, 0.2235], ["N", 0.0, 0.8333, 0.2235], ["N", 1.0, 0.3333, 0.2235], ["H", 0.3333, 1.0, 0.2442], ["H", 0.1667, 0.1667, 0.2442], ["H", 0.3333, 0.5, 0.2442], ["H", 0.5, 0.8333, 0.2442], ["H", 0.6667, 0.6667, 0.2442], ["H", 0.6667, 0.1667, 0.2442], ["H", 0.8333, 0.5, 0.2442], ["H", 0.0, 0.8333, 0.2442], ["H", 1.0, 0.3333, 0.2442], ["Pr", 0.4241, 0.6457, 0.6901], ["Sc", 0.0872, 0.388, 0.7526], ["O", 0.9063, 0.7902, 0.7601], ["Pr", 0.5608, 0.1394, 0.8699], ["O", 0.4719, 0.0017, 0.9088], ["Pr", 0.6315, 0.3999, 0.8167], ["O", 0.9122, 0.8539, 0.8577], ["O", 0.7241, 0.4315, 0.7445], ["O", 0.963, 0.0099, 0.7157], ["Pr", 0.1073, 0.392, 0.6301], ["O", 0.8892, 0.6709, 0.9071], ["O", 0.2512, 0.6769, 0.9132], ["Sc", 0.1777, 0.5153, 0.9405], ["O", 0.3836, 0.5082, 0.9178], ["O", 0.8813, 0.5707, 0.7983], ["O", 0.3372, 0.6385, 0.6082], ["O", 0.0881, 0.578, 0.7601], ["O", 0.1864, 0.2721, 0.7592], ["O", 0.5112, 0.7349, 0.8723], ["O", 0.3718, 0.8233, 0.6815], ["O", 0.6009, 0.9976, 0.8417], ["Pr", 0.3322, 0.7474, 0.7548], ["O", 0.6503, 0.802, 0.7113], ["O", 0.4766, 0.9666, 0.9625], ["Pr", 0.7595, 0.9334, 0.8673], ["O", 0.3488, 0.2068, 0.962], ["Sc", 0.9157, 0.3395, 0.8739], ["O", 0.5891, 0.6164, 0.6639], ["O", 0.6528, 0.8021, 0.9603], ["O", 0.9463, 0.6487, 0.7141], ["Pr", 0.845, 0.7747, 0.699], ["Pr", 0.6783, 0.1306, 0.9394], ["Pr", 0.3847, 0.0533, 0.6898], ["O", 0.976, 0.1872, 0.6619], ["Pr", 0.4363, 0.4489, 0.9541], ["O", 0.1292, 0.8092, 0.9622], ["Pr", 0.4309, 0.4336, 0.7502], ["O", 0.8099, 0.6554, 0.6055], ["O", 0.0343, 0.0121, 0.6051], ["Pr", 0.1456, 0.0337, 0.7508], ["O", 0.2877, 0.5194, 0.7305], ["Pr", 0.563, 0.1781, 0.7492], ["O", 0.0686, 0.3737, 0.9079], ["Pr", 0.7526, 0.0544, 0.7009], ["O", 0.507, 0.6844, 0.7694], ["O", 0.7598, 0.2909, 0.9021], ["Pr", 0.1979, 0.2737, 0.8094], ["O", 0.5467, 0.031, 0.6031], ["Pr", 0.8514, 0.98, 0.6336], ["O", 0.4236, 0.3553, 0.7907], ["Pr", 0.1379, 0.2378, 0.694], ["O", 0.0133, 0.5159, 0.6063], ["Pr", 0.8544, 0.4947, 0.9347], ["O", 0.667, 0.318, 0.9607], ["O", 0.3271, 0.7628, 0.7994], ["O", 0.1236, 0.803, 0.8303], ["O", 0.7705, 0.9274, 0.8047], ["Pr", 0.4822, 0.7931, 0.9263], ["Pr", 0.2816, 0.992, 0.9396], ["Pr", 0.3289, 0.9875, 0.81], ["Pr", 0.9079, 0.7975, 0.8126], ["O", 0.8633, 0.1888, 0.608], ["O", 0.9642, 0.2972, 0.7202], ["Pr", 0.2773, 0.543, 0.8777], ["Pr", 0.7251, 0.8653, 0.7595], ["O", 0.1908, 0.3495, 0.9617], ["Sc", 0.9053, 0.6032, 0.7572], ["O", 0.9148, 0.1785, 0.8546], ["O", 0.0221, 0.4996, 0.9628], ["O", 0.6123, 0.3451, 0.6056], ["Pr", 0.8529, 0.4193, 0.7024], ["O", 0.3534, 0.6348, 0.9634], ["O", 0.6015, 0.1907, 0.7933], ["O", 0.6533, 0.0228, 0.7455], ["O", 0.062, 0.5294, 0.8606], ["O", 0.9139, 0.822, 0.6564], ["O", 0.2522, 0.4468, 0.6674], ["O", 0.3242, 0.9654, 0.758], ["Pr", 0.6895, 0.2226, 0.6345], ["O", 0.2888, 0.4999, 0.8294], ["Pr", 0.2576, 0.1041, 0.625], ["O", 0.1973, 0.8602, 0.609], ["Pr", 0.8586, 0.8216, 0.9372], ["O", 0.4412, 0.0843, 0.647], ["O", 0.0132, 0.0056, 0.9635], ["Pr", 0.4407, 0.8584, 0.633], ["O", 0.6677, 0.0003, 0.6555], ["O", 0.7897, 0.9878, 0.9127], ["O", 0.6493, 0.8043, 0.6074], ["O", 0.3653, 0.2105, 0.7258], ["Pr", 0.7821, 0.1564, 0.8128], ["Pr", 0.5817, 0.573, 0.6225], ["O", 0.4249, 0.1777, 0.8401], ["Pr", 0.092, 0.576, 0.8145], ["O", 0.6368, 0.1899, 0.6985], ["Pr", 0.5083, 0.7084, 0.8207], ["O", 0.1448, 0.0374, 0.7964], ["O", 0.8624, 0.4508, 0.6569], ["O", 0.7819, 0.6212, 0.9633], ["O", 0.2231, 0.1097, 0.6686], ["O", 0.7616, 0.3157, 0.8442], ["O", 0.2389, 0.3189, 0.604], ["Pr", 0.98, 0.6743, 0.6338], ["O", 0.0236, 0.3318, 0.7925], ["Pr", 0.0633, 0.804, 0.8786], ["Pr", 0.0325, 0.1651, 0.9305], ["O", 0.8727, 0.1733, 0.9624], ["O", 0.1044, 0.9806, 0.91], ["O", 0.6622, 0.6252, 0.8201]]}, "structure_after_r2scan": {"lattice_angstrom": [[9.567, 5.524, 0.0], [-9.567, 5.524, 0.0], [0.0, 0.0, 49.345]], "sites_fractional": [["Ga", 0.0023, 0.5066, 0.5699], ["Ga", 0.1653, 0.8356, 0.5727], ["Ga", 0.995, 0.9977, 0.5698], ["Ga", 0.1739, 0.3332, 0.5718], ["Ga", 0.3344, 0.6714, 0.571], ["Ga", 0.3359, 0.168, 0.5604], ["Ga", 0.4999, 0.5019, 0.5579], ["Ga", 0.6635, 0.8369, 0.5685], ["Ga", 0.5078, 0.0067, 0.5683], ["Ga", 0.6624, 0.3364, 0.5706], ["Ga", 0.8246, 0.6627, 0.5695], ["Ga", 0.8351, 0.1737, 0.5715], ["N", 0.1704, 0.6739, 0.5567], ["N", 0.3333, 0.9993, 0.556], ["N", 0.1659, 0.1657, 0.5557], ["N", 0.3315, 0.5022, 0.5557], ["N", 0.4978, 0.8351, 0.5552], ["N", 0.5001, 0.3352, 0.5527], ["N", 0.666, 0.6711, 0.5538], ["N", 0.8324, 0.0046, 0.5564], ["N", 0.672, 0.1755, 0.5557], ["N", 0.831, 0.4992, 0.5561], ["N", 0.9973, 0.8311, 0.5572], ["N", 0.0076, 0.3377, 0.5578], ["Ga", 0.1671, 0.6681, 0.5172], ["Ga", 0.3328, 0.9962, 0.5158], ["Ga", 0.1638, 0.1666, 0.5156], ["Ga", 0.329, 0.5005, 0.5155], ["Ga", 0.4994, 0.833, 0.5163], ["Ga", 0.5022, 0.3328, 0.5134], ["Ga", 0.6705, 0.6708, 0.5146], ["Ga", 0.8331, 0.0016, 0.5169], ["Ga", 0.6686, 0.1682, 0.5167], ["Ga", 0.8333, 0.4997, 0.5168], ["Ga", 0.0003, 0.8329, 0.5173], ["Ga", 0.0001, 0.3338, 0.5176], ["N", 0.0, 0.5, 0.503], ["N", 0.1667, 0.8333, 0.503], ["N", 0.0, 0.0, 0.503], ["N", 0.1667, 0.3333, 0.503], ["N", 0.3333, 0.6667, 0.503], ["N", 0.3333, 0.1667, 0.503], ["N", 0.5, 0.5, 0.503], ["N", 0.6667, 0.8333, 0.503], ["N", 0.5, 0.0, 0.503], ["N", 0.6667, 0.3333, 0.503], ["N", 0.8333, 0.6667, 0.503], ["N", 0.8333, 0.1667, 0.503], ["Ga", 0.0, 0.5, 0.4633], ["Ga", 0.1667, 0.8333, 0.4633], ["Ga", 0.0, 0.0, 0.4633], ["Ga", 0.1667, 0.3333, 0.4633], ["Ga", 0.3333, 0.6667, 0.4633], ["Ga", 0.3333, 0.1667, 0.4633], ["Ga", 0.5, 0.5, 0.4633], ["Ga", 0.6667, 0.8333, 0.4633], ["Ga", 0.5, 0.0, 0.4633], ["Ga", 0.6667, 0.3333, 0.4633], ["Ga", 0.8333, 0.6667, 0.4633], ["Ga", 0.8333, 0.1667, 0.4633], ["N", 0.1667, 0.6667, 0.4504], ["N", 0.3333, 1.0, 0.4504], ["N", 0.1667, 0.1667, 0.4504], ["N", 0.3333, 0.5, 0.4504], ["N", 0.5, 0.8333, 0.4504], ["N", 0.5, 0.3333, 0.4504], ["N", 0.6667, 0.6667, 0.4504], ["N", 0.8333, 1.0, 0.4504], ["N", 0.6667, 0.1667, 0.4504], ["N", 0.8333, 0.5, 0.4504], ["N", 0.0, 0.8333, 0.4504], ["N", 1.0, 0.3333, 0.4504], ["Ga", 0.1667, 0.6667, 0.4107], ["Ga", 0.3333, 1.0, 0.4107], ["Ga", 0.1667, 0.1667, 0.4107], ["Ga", 0.3333, 0.5, 0.4107], ["Ga", 0.5, 0.8333, 0.4107], ["Ga", 0.5, 0.3333, 0.4107], ["Ga", 0.6667, 0.6667, 0.4107], ["Ga", 0.8333, 1.0, 0.4107], ["Ga", 0.6667, 0.1667, 0.4107], ["Ga", 0.8333, 0.5, 0.4107], ["Ga", 0.0, 0.8333, 0.4107], ["Ga", 1.0, 0.3333, 0.4107], ["N", 0.0, 0.5, 0.3977], ["N", 0.1667, 0.8333, 0.3977], ["N", 0.0, 0.0, 0.3977], ["N", 0.1667, 0.3333, 0.3977], ["N", 0.3333, 0.6667, 0.3977], ["N", 0.3333, 0.1667, 0.3977], ["N", 0.5, 0.5, 0.3977], ["N", 0.6667, 0.8333, 0.3977], ["N", 0.5, 0.0, 0.3977], ["N", 0.6667, 0.3333, 0.3977], ["N", 0.8333, 0.6667, 0.3977], ["N", 0.8333, 0.1667, 0.3977], ["Ga", 0.0, 0.5, 0.3581], ["Ga", 0.1667, 0.8333, 0.3581], ["Ga", 0.0, 0.0, 0.3581], ["Ga", 0.1667, 0.3333, 0.3581], ["Ga", 0.3333, 0.6667, 0.3581], ["Ga", 0.3333, 0.1667, 0.3581], ["Ga", 0.5, 0.5, 0.3581], ["Ga", 0.6667, 0.8333, 0.3581], ["Ga", 0.5, 0.0, 0.3581], ["Ga", 0.6667, 0.3333, 0.3581], ["Ga", 0.8333, 0.6667, 0.3581], ["Ga", 0.8333, 0.1667, 0.3581], ["N", 0.1667, 0.6667, 0.3451], ["N", 0.3333, 1.0, 0.3451], ["N", 0.1667, 0.1667, 0.3451], ["N", 0.3333, 0.5, 0.3451], ["N", 0.5, 0.8333, 0.3451], ["N", 0.5, 0.3333, 0.3451], ["N", 0.6667, 0.6667, 0.3451], ["N", 0.8333, 1.0, 0.3451], ["N", 0.6667, 0.1667, 0.3451], ["N", 0.8333, 0.5, 0.3451], ["N", 0.0, 0.8333, 0.3451], ["N", 1.0, 0.3333, 0.3451], ["H", 0.3333, 1.0, 0.3244], ["H", 0.1667, 0.1667, 0.3244], ["H", 0.3333, 0.5, 0.3244], ["H", 0.5, 0.8333, 0.3244], ["H", 0.6667, 0.6667, 0.3244], ["H", 0.6667, 0.1667, 0.3244], ["H", 0.8333, 0.5, 0.3244], ["H", 0.0, 0.8333, 0.3244], ["H", 1.0, 0.3333, 0.3244], ["Ga", 0.0021, 0.5002, 0.0003], ["Ga", 0.1628, 0.8296, 0.9986], ["Ga", 0.9993, 0.998, 0.9994], ["Ga", 0.1604, 0.3284, 0.9998], ["Ga", 0.3344, 0.6657, 0.999], ["Ga", 0.333, 0.172, 0.9992], ["Ga", 0.5052, 0.5014, 0.0121], ["Ga", 0.6598, 0.8278, 0.9969], ["Ga", 0.4956, 0.9962, 0.999], ["Ga", 0.6707, 0.3332, 0.9984], ["Ga", 0.8318, 0.6631, 1.0], ["Ga", 0.8371, 0.1648, 0.9989], ["N", 0.17, 0.6668, 0.0129], ["N", 0.3312, 0.0027, 0.012], ["N", 0.1652, 0.1663, 0.0131], ["N", 0.3325, 0.4962, 0.0133], ["N", 0.4985, 0.831, 0.0125], ["N", 0.504, 0.3321, 0.0137], ["N", 0.6696, 0.6708, 0.0143], ["N", 0.8285, 0.9935, 0.012], ["N", 0.6669, 0.1642, 0.0118], ["N", 0.8341, 0.4983, 0.0131], ["N", 0.9973, 0.8305, 0.0129], ["N", 0.9998, 0.3328, 0.0135], ["Ga", 0.167, 0.6673, 0.0521], ["Ga", 0.3328, 0.9996, 0.0516], ["Ga", 0.166, 0.1662, 0.0523], ["Ga", 0.3292, 0.4996, 0.0535], ["Ga", 0.5004, 0.8334, 0.0519], ["Ga", 0.5006, 0.3288, 0.0537], ["Ga", 0.6716, 0.6722, 0.0538], ["Ga", 0.8325, 0.9991, 0.0515], ["Ga", 0.667, 0.1658, 0.0515], ["Ga", 0.8336, 0.4997, 0.0523], ["Ga", 0.0004, 0.8336, 0.052], ["Ga", 0.9992, 0.333, 0.0525], ["N", 0.0, 0.5, 0.0656], ["N", 0.1667, 0.8333, 0.0656], ["N", 0.0, 0.0, 0.0656], ["N", 0.1667, 0.3333, 0.0656], ["N", 0.3333, 0.6667, 0.0656], ["N", 0.3333, 0.1667, 0.0656], ["N", 0.5, 0.5, 0.0656], ["N", 0.6667, 0.8333, 0.0656], ["N", 0.5, 0.0, 0.0656], ["N", 0.6667, 0.3333, 0.0656], ["N", 0.8333, 0.6667, 0.0656], ["N", 0.8333, 0.1667, 0.0656], ["Ga", 0.0, 0.5, 0.1053], ["Ga", 0.1667, 0.8333, 0.1053], ["Ga", 0.0, 0.0, 0.1053], ["Ga", 0.1667, 0.3333, 0.1053], ["Ga", 0.3333, 0.6667, 0.1053], ["Ga", 0.3333, 0.1667, 0.1053], ["Ga", 0.5, 0.5, 0.1053], ["Ga", 0.6667, 0.8333, 0.1053], ["Ga", 0.5, 0.0, 0.1053], ["Ga", 0.6667, 0.3333, 0.1053], ["Ga", 0.8333, 0.6667, 0.1053], ["Ga", 0.8333, 0.1667, 0.1053], ["N", 0.1667, 0.6667, 0.1182], ["N", 0.3333, 1.0, 0.1182], ["N", 0.1667, 0.1667, 0.1182], ["N", 0.3333, 0.5, 0.1182], ["N", 0.5, 0.8333, 0.1182], ["N", 0.5, 0.3333, 0.1182], ["N", 0.6667, 0.6667, 0.1182], ["N", 0.8333, 1.0, 0.1182], ["N", 0.6667, 0.1667, 0.1182], ["N", 0.8333, 0.5, 0.1182], ["N", 0.0, 0.8333, 0.1182], ["N", 1.0, 0.3333, 0.1182], ["Ga", 0.1667, 0.6667, 0.1579], ["Ga", 0.3333, 1.0, 0.1579], ["Ga", 0.1667, 0.1667, 0.1579], ["Ga", 0.3333, 0.5, 0.1579], ["Ga", 0.5, 0.8333, 0.1579], ["Ga", 0.5, 0.3333, 0.1579], ["Ga", 0.6667, 0.6667, 0.1579], ["Ga", 0.8333, 1.0, 0.1579], ["Ga", 0.6667, 0.1667, 0.1579], ["Ga", 0.8333, 0.5, 0.1579], ["Ga", 0.0, 0.8333, 0.1579], ["Ga", 1.0, 0.3333, 0.1579], ["N", 0.0, 0.5, 0.1709], ["N", 0.1667, 0.8333, 0.1709], ["N", 0.0, 0.0, 0.1709], ["N", 0.1667, 0.3333, 0.1709], ["N", 0.3333, 0.6667, 0.1709], ["N", 0.3333, 0.1667, 0.1709], ["N", 0.5, 0.5, 0.1709], ["N", 0.6667, 0.8333, 0.1709], ["N", 0.5, 0.0, 0.1709], ["N", 0.6667, 0.3333, 0.1709], ["N", 0.8333, 0.6667, 0.1709], ["N", 0.8333, 0.1667, 0.1709], ["Ga", 0.0, 0.5, 0.2105], ["Ga", 0.1667, 0.8333, 0.2105], ["Ga", 0.0, 0.0, 0.2105], ["Ga", 0.1667, 0.3333, 0.2105], ["Ga", 0.3333, 0.6667, 0.2105], ["Ga", 0.3333, 0.1667, 0.2105], ["Ga", 0.5, 0.5, 0.2105], ["Ga", 0.6667, 0.8333, 0.2105], ["Ga", 0.5, 0.0, 0.2105], ["Ga", 0.6667, 0.3333, 0.2105], ["Ga", 0.8333, 0.6667, 0.2105], ["Ga", 0.8333, 0.1667, 0.2105], ["N", 0.1667, 0.6667, 0.2235], ["N", 0.3333, 1.0, 0.2235], ["N", 0.1667, 0.1667, 0.2235], ["N", 0.3333, 0.5, 0.2235], ["N", 0.5, 0.8333, 0.2235], ["N", 0.5, 0.3333, 0.2235], ["N", 0.6667, 0.6667, 0.2235], ["N", 0.8333, 1.0, 0.2235], ["N", 0.6667, 0.1667, 0.2235], ["N", 0.8333, 0.5, 0.2235], ["N", 0.0, 0.8333, 0.2235], ["N", 1.0, 0.3333, 0.2235], ["H", 0.3333, 1.0, 0.2442], ["H", 0.1667, 0.1667, 0.2442], ["H", 0.3333, 0.5, 0.2442], ["H", 0.5, 0.8333, 0.2442], ["H", 0.6667, 0.6667, 0.2442], ["H", 0.6667, 0.1667, 0.2442], ["H", 0.8333, 0.5, 0.2442], ["H", 0.0, 0.8333, 0.2442], ["H", 1.0, 0.3333, 0.2442], ["Pr", 0.3832, 0.6608, 0.6908], ["Sc", 0.0658, 0.4182, 0.7536], ["O", 0.8831, 0.8102, 0.7594], ["Pr", 0.5452, 0.1589, 0.8691], ["O", 0.4601, 0.0209, 0.9091], ["Pr", 0.612, 0.4205, 0.8161], ["O", 0.884, 0.874, 0.8579], ["O", 0.6996, 0.4409, 0.7451], ["O", 0.9257, 0.0281, 0.7192], ["Pr", 0.0442, 0.381, 0.6344], ["O", 0.8662, 0.6834, 0.9069], ["O", 0.2344, 0.6816, 0.9143], ["Sc", 0.1616, 0.5167, 0.9398], ["O", 0.3205, 0.4651, 0.9152], ["O", 0.8566, 0.5919, 0.7985], ["O", 0.3512, 0.6606, 0.6078], ["O", 0.0677, 0.6055, 0.7612], ["O", 0.161, 0.2939, 0.7582], ["O", 0.4915, 0.7544, 0.8786], ["O", 0.334, 0.8419, 0.6834], ["O", 0.5781, 0.0065, 0.8422], ["Pr", 0.3187, 0.7778, 0.7565], ["O", 0.6215, 0.8013, 0.7114], ["O", 0.4835, 0.9841, 0.962], ["Pr", 0.7339, 0.9513, 0.8688], ["O", 0.3492, 0.2181, 0.9626], ["Sc", 0.8945, 0.361, 0.8738], ["O", 0.5302, 0.6297, 0.6613], ["O", 0.6316, 0.7846, 0.9602], ["O", 0.9103, 0.6539, 0.7139], ["Pr", 0.8316, 0.7997, 0.7014], ["Pr", 0.6765, 0.152, 0.9375], ["Pr", 0.357, 0.0719, 0.6905], ["O", 0.9182, 0.1801, 0.6658], ["Pr", 0.416, 0.4569, 0.9517], ["O", 0.1525, 0.826, 0.9623], ["Pr", 0.4044, 0.4501, 0.7498], ["O", 0.7719, 0.6359, 0.605], ["O", 0.0037, 0.0124, 0.6064], ["Pr", 0.1207, 0.0559, 0.7527], ["O", 0.266, 0.5471, 0.7321], ["Pr", 0.5355, 0.1924, 0.7497], ["O", 0.0283, 0.3815, 0.9091], ["Pr", 0.7093, 0.0522, 0.6999], ["O", 0.484, 0.7049, 0.7712], ["O", 0.7355, 0.3134, 0.9015], ["Pr", 0.1804, 0.3036, 0.8082], ["O", 0.5269, 0.0231, 0.6041], ["Pr", 0.8135, 0.973, 0.6347], ["O", 0.4034, 0.3731, 0.7908], ["Pr", 0.0967, 0.2506, 0.697], ["O", 0.0121, 0.533, 0.6062], ["Pr", 0.8519, 0.511, 0.9342], ["O", 0.674, 0.3342, 0.9614], ["O", 0.3069, 0.791, 0.8014], ["O", 0.0962, 0.8243, 0.8305], ["O", 0.7477, 0.9492, 0.8037], ["Pr", 0.4641, 0.8124, 0.9265], ["Pr", 0.2736, 0.0121, 0.9378], ["Pr", 0.302, 0.0107, 0.8103], ["Pr", 0.8793, 0.8161, 0.8125], ["O", 0.8414, 0.1887, 0.6089], ["O", 0.9362, 0.3185, 0.7226], ["Pr", 0.2576, 0.5583, 0.8778], ["Pr", 0.6984, 0.8815, 0.7588], ["O", 0.1744, 0.3487, 0.9623], ["Sc", 0.8804, 0.6187, 0.7572], ["O", 0.8842, 0.1936, 0.8558], ["O", 0.0129, 0.5074, 0.9634], ["O", 0.5942, 0.3245, 0.6044], ["Pr", 0.8254, 0.4253, 0.7022], ["O", 0.3425, 0.6328, 0.9625], ["O", 0.5813, 0.2062, 0.7936], ["O", 0.5933, 0.0128, 0.7434], ["O", 0.0459, 0.5516, 0.8613], ["O", 0.8854, 0.8252, 0.6571], ["O", 0.195, 0.4568, 0.6709], ["O", 0.2959, 0.9877, 0.7595], ["Pr", 0.6554, 0.2114, 0.636], ["O", 0.2741, 0.5275, 0.8299], ["Pr", 0.2201, 0.1166, 0.6276], ["O", 0.1748, 0.8596, 0.6103], ["Pr", 0.8391, 0.831, 0.9367], ["O", 0.4062, 0.094, 0.6462], ["O", 0.0081, 0.0077, 0.9626], ["Pr", 0.3866, 0.8644, 0.6342], ["O", 0.6193, 0.9853, 0.6559], ["O", 0.7745, 0.0024, 0.9142], ["O", 0.6503, 0.8135, 0.6049], ["O", 0.3434, 0.2275, 0.727], ["Pr", 0.7628, 0.1762, 0.8136], ["Pr", 0.5183, 0.5852, 0.6199], ["O", 0.4087, 0.1997, 0.8409], ["Pr", 0.0726, 0.6038, 0.8149], ["O", 0.6098, 0.2045, 0.6963], ["Pr", 0.4894, 0.7379, 0.8201], ["O", 0.1196, 0.0636, 0.7981], ["O", 0.8598, 0.4441, 0.6552], ["O", 0.7959, 0.6415, 0.9637], ["O", 0.1885, 0.1253, 0.6716], ["O", 0.7411, 0.3374, 0.8439], ["O", 0.2174, 0.3286, 0.6081], ["Pr", 0.9408, 0.6695, 0.6334], ["O", 0.0038, 0.358, 0.7936], ["Pr", 0.0351, 0.8235, 0.8773], ["Pr", 0.0236, 0.1765, 0.9295], ["O", 0.8612, 0.1727, 0.9623], ["O", 0.0942, 0.0029, 0.9094], ["O", 0.6406, 0.6479, 0.8209]]}, "definitions": "The barrier for holes is the channel's valence edge less the insulator's, and that for electrons is the insulator's conduction edge less the channel's. By our own rule, the glass's valence edge passes over one filled level for every 20 anions, which in oxides usually puts it 0.2 to 0.7 eV under the highest, and with nitrogen can put it further. Its conduction edge passes over up to as many empty levels that are spread over fewer than ten atoms.", "run_times": ["r²SCAN and HSE06 on the channel's crystal in our DFT code (4 atoms): 11 s on 16 vCPUs (Intel Xeon).", "melt, quench and vibrations of the glass with PET-MAD, 6 runs (95 atoms): 1,530 to 3,794 s each on 4 vCPUs (AMD EPYC).", "r²SCAN relaxation of the glass in our DFT code, 6 runs (95 atoms): 206 to 412 s each on 16 vCPUs (AMD EPYC).", "levels of the glass in our DFT code, once with HSE06 and twice with dielectric-dependent PBE0, 6 runs (95 atoms): 290 to 715 s each on 16 vCPUs (AMD EPYC, Intel Xeon).", "melt and quench of the insulator on the channel with PET-MAD, 10 runs (277 atoms): 721 to 3,593 s each on 16 vCPUs (AMD EPYC, Intel Xeon).", "r²SCAN relaxation of the stack in our DFT code, 10 runs (367 atoms): 725 to 1,431 s each on 16 vCPUs (Intel Xeon)."]}